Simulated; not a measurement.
{"formula": "Tb3CuSiSe7", "space_group": "P6_3", "property": "point defect", "of": {"defect": "Co on Cu's site"}, "method": {"name": "DD-RSH-CAM supercell at one k-point, with the atoms held where r²SCAN left them after a search in PBEsol, and corrected for its size", "program": "VASP 6.6.1, with our DFT code for the band gap and the permittivities, and pydefect 0.10.1 for the correction", "known_error": "Only four levels of V to Ni in semiconductors were checked, which were 0.5 eV from measured ones on average and up to 1.2."}, "notes": ["Charges from +4 to −2 were calculated, in a supercell of 48 atoms whose images lie 10.3 Å apart. There, at one mean-value k-point, away from Γ, VASP relaxed 37 defect structures with PBEsol, and then, with r²SCAN, the best at each charge that the defect held. A relaxation stops, often at its first step in the second functional, once it is predicted to gain under 4 meV more in the first or 8 meV in the second, and that gain is counted. One that runs out of steps may have up to 50 meV left. The size correction (after Kumagai and Oba) uses a static permittivity of 15.8 to 17.4 by axis.", "Where Co has a partly filled d or f shell, its levels are less sure, since its structures and spins come from semilocal functionals, and a hybrid too can misplace such a shell.", "Only the nearest neighbours are listed, so longer bonds may be left out.", "The remaining notes are on the crystal's structure and ground state.", "Tb is calculated as trivalent, with its 4f electrons held in the core, so their moment and levels are left out. Its PAW file is pslibrary's, regenerated with an added f projector that was set by agreement with VASP.", "r²SCAN puts Cu's and Ag's filled d levels too high, so such a compound's gap is typically 0.6 to 1.1 eV too narrow, and can close."], "values": {"host_band_gap_eV": 2.55, "stable_charges": [1, 0], "transition_levels": [{"charges": "+1/0", "above_valence_band_eV": 2.26, "below_conduction_band_eV": 0.29}]}, "structure": {"cell": {"a": 10.329, "c": 6.017}, "sites": [["Tb", "6c", 0.1328, 0.3562, 0], ["Cu", "2a", 0, 0, 0.452], ["Si", "2b", "1/3", "2/3", 0.5903], ["Se", "2b", "1/3", "2/3", 0.2162], ["Se", "6c", 0.0985, 0.2595, 0.468], ["Se", "6c", 0.1017, 0.5794, 0.7425]], "relaxed_in": "r²SCAN", "starting_structure": "a calculated one from the Materials Project"}, "ground_state": {"method": "r²SCAN", "program": "our DFT code", "energy_above_hull_meV_per_atom": 0, "magnetic_order_without_4f_moments": "none"}, "notes_on_the_results": {"notes": ["VASP then ran DD-RSH-CAM on five of the defect's structures and on the perfect cell, with the atoms held. Those are the states that were stable in r²SCAN or might become so, with any other spin that lay lowest in PBEsol but that neither of the two could hold, and the hybrid hasn't tested any other charge. The valence-band top is the perfect cell's highest level, moved by r²SCAN's step from its k-point to the true top, and the gap of 2.6 eV is DD-RSH-CAM's by our DFT code. The 4f electrons of Tb are held in the core, so any band edge, level or trapping that they would bring is left out. DD-RSH-CAM's share of exact exchange falls from 100% at short range to 12% at long range, which is the inverse of the crystal's electronic permittivity, and is half way between at 0.4 Å. In our tests DD-RSH-CAM gives Cu₂O its measured gap, but makes those of CuCl, CuBr and CuI 0.5 to 0.8 eV too wide.", "As the Fermi level rises through the gap, the defect's charge goes from +1 to 0. (+1/0) lies 2.26 eV above the valence-band top and 0.29 eV below the conduction-band bottom. No negative state was found to be stable in the gap (though the crossing (0/−1) lies only 0.39 eV inside the conduction band).", "Counting from the valence-band top, the study from r²SCAN's energies, in HSE06's gap of 2.4 eV, has (+1/0) at 0.92 eV; (0/−1) at 2.35 eV. That puts (+1/0) 1.43 eV and (0/−1) 0.01 eV below HSE06's conduction-band bottom.", "At a charge of +1, with three unpaired electrons and 96% of the atoms' spin on one Co, it has 3 Se at 2.42 Å and 1 Cu at 2.52 Å, where Cu had 3 Se at 2.35 Å, and lies 0.8 Å off the site. At a charge of 0, with two unpaired electrons and 96% of the atoms' spin on one Co, it has 3 Se at 2.40 Å and 1 Cu at 2.59 Å, where Cu had 3 Se at 2.35 Å, and lies 0.5 Å off the site."]}, "run_times": {"this_property": ["Our DFT code, r²SCAN DFPT permittivity and Born charges with their ground state (24 atoms, 45 k-points, 288-point k-mesh for the field's response in a reduced basis): 11 min on 16 vCPUs (AMD EPYC).", "Our DFT code, RPA@r²SCAN dielectric matrix at one q-point with its ground state (24 atoms, 2 k-points, 2,319 empty bands, 100 eV screening cutoff): 6.6 min on 16 vCPUs (Intel Xeon).", "Our DFT code, DD-RSH-CAM single point (24 atoms, 36 k-points): 6.0 min on 32 vCPUs (Intel Xeon).", "Our DFT code, DD-RSH-CAM's screened stand-in single point with band energies (24 atoms, 36 k-points, bands at 2 k-points): 4.9 min on 32 vCPUs (Intel Xeon).", "Our DFT code, r²SCAN single point (24 atoms, 36 k-points): 37 s on 4 vCPUs (Intel Xeon).", "Our DFT code, HSE06 single point with band energies (24 atoms, 36 k-points, bands at 2 k-points): 7.5 min on 32 vCPUs (Intel Xeon).", "Our DFT code, r²SCAN single point with band energies (24 atoms, 45 k-points, bands at 4 k-points): 41 s on 4 vCPUs (Intel Xeon).", "Our DFT code, r²SCAN DFPT Γ-point phonons, permittivity and Born charges with their ground state (24 atoms, 45 k-points, 288-point k-mesh for the field's response in a reduced basis): 69 min on 16 vCPUs (AMD EPYC).", "pydefect, finite-size charge corrections, 44 runs: 2 to 4 s each on 4 vCPUs (AMD EPYC), summing to 1.7 min.", "Its runs, timed or not, include those on the perfect crystal, and the semilocal search for the defect's structures."]}}